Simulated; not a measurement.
{"formula": "Sm2Fe2O3Se2", "space_group": "I4/mmm", "property": "Bader charges", "method": {"name": "r²SCAN, with Bader's analysis of the density", "program": "our DFT code", "known_error": "In our tests on ten compounds of lanthanides with 4f in the core, our DFT code's charge on the lanthanide was 0.03 to 0.08 e higher than VASP's, and no other element's differed by more."}, "notes": ["Sites are numbered by element in the order of the structure's list, and are given only where an element's atoms differ by 0.05 e or more.", "A Bader charge is not an oxidation state: in a salt it's usually smaller, and in an alloy it also counts how the atoms share the space.", "Our own script averages the atoms' charges, and gives any maximum of the density on a bond between two like atoms of a non-metal or metalloid to those atoms.", "The remaining notes are on the crystal's structure and ground state.", "Sm is calculated as trivalent, with its 4f electrons held in the core, so their moment and levels are left out. Its PAW file is pslibrary's, regenerated with an added f projector that was set by agreement with VASP.", "Sm's empty 4f level may really lie below the conduction band, and narrow the gap.", "r²SCAN can choose the wrong magnetic order, or give one to a crystal that really has none.", "r²SCAN puts the magnetic metals Cr, Fe and Co too low in energy beside many of their compounds, so this crystal's energy above the hull may be too high."], "caution": "The crystal's structure or ground state is in some doubt; see the notes after the results.", "structure": {"cell": {"a": 3.985, "c": 18.636}, "sites": [["Sm", "4e", 0, 0, 0.1881], ["Fe", "4c", 0, 0.5, 0], ["O", "2a", 0, 0, 0], ["O", "4d", 0, 0.5, 0.25], ["Se", "4e", 0, 0, 0.4014]], "relaxed_in": "r²SCAN", "starting_structure": "a calculated one from the Materials Project"}, "values": {"mean_charges_e": {"Sm": 2.12, "Fe": 1.14, "O": -1.37, "Se": -1.21}, "charges_of_unlike_sites_e": {"O1": -1.33, "O2": -1.38}, "mean_basin_volumes_Å3": {"Sm": 16.5, "Fe": 10.5, "O": 12.6, "Se": 28.1}}, "ground_state": {"method": "r²SCAN", "program": "our DFT code", "energy_above_hull_meV_per_atom": 57, "magnetic_order_without_4f_moments": "antiferromagnetic"}, "notes_on_the_results": {"notes": ["The remaining notes are on the crystal's structure and ground state.", "Without a U, the gap in r²SCAN of a compound with moments on an open d shell can be several times too narrow."]}, "run_times": {"this_property": ["Our DFT code, r²SCAN single point with Bader charges (36 atoms, 75 k-points, spin-polarised): 40 s on 16 vCPUs (AMD EPYC)."]}}